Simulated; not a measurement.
{"formula": "Ti2GaN", "space_group": "P6_3/mmc", "property": "relaxed structure and ground state", "method": {"name": "vdW-DF2", "program": "VASP 6.6.1", "in_general": "The crystal is relaxed with density functional theory in VASP, a plane-wave PAW code, using vdW-DF2, a nonlocal van der Waals functional, with spin. DFT starts from a learned potential's guess (PET-MAD or PET-OMat) where that lies near the starting structure, and from the starting structure too where the guess goes far. A few collinear magnetic orders are tried wherever a moment survives, and the relaxation keeps the starting symmetry unless such an order lowers it. All this is at 0 K, for perfectly ordered crystals, without zero-point energy, spin–orbit coupling or a Hubbard U. VASP gives the energies, forces and stresses, and our own optimiser moves the atoms and the cell, with the stress corrected for the finite cutoff."}, "structure": {"cell": {"a": 3.083, "c": 13.5}, "sites": [["Ti", "4f", "1/3", "2/3", 0.5866], ["Ga", "2c", "1/3", "2/3", 0.25], ["N", "2a", 0, 0, 0]], "relaxed_in": "vdW-DF2", "starting_structure": "a calculated one from the Materials Project", "before_relaxation": {"space_group": "P6_3/mmc", "cell": {"a": 3.001, "c": 13.27}, "sites": [["Ti", "4f", "1/3", "2/3", 0.5872], ["Ga", "2c", "1/3", "2/3", 0.25], ["N", "2a", 0, 0, 0]]}}, "values": {"volume_Å3_per_atom": 13.89, "density_g_per_cm3": 5.36, "formation_energy_eV_per_atom": -1.077, "band_gap_eV": 0.0, "magnetic_order": "none"}, "notes_on_the_results": {"notes": ["Relaxed Ti₂GaN: space group P6_3/mmc, 8 atoms in the primitive cell, 13.89 Å³ per atom, 5.36 g/cm³", "Neighbours: Ti has 3 N at 2.13 Å, 3 Ga at 2.83 Å and 9 Ti (3 at 2.94 and 6 at 3.08 Å). Ga has 6 Ti at 2.83 Å and 6 Ga at 3.08 Å [anticuboctahedron]. N has 6 Ti at 2.13 Å [NTi₆ octahedron].", "Formation energy: −1.077 eV per atom, from hcp Ti (space group P6_3/mmc), α-Ga (space group Cmce) and N₂ molecules.", "Magnetism: no moments. No lower state came from starting with parallel spins.", "Band gap (vdW-DF2): none, so it is a metal. The density of states at the Fermi level, averaged over about 0.1 eV, is 0.48 per eV per atom."]}, "run_times": {"this_calculation": ["VASP, vdW-DF2 single point, 4 runs (8 atoms): from 38 s (72 k-points, spin-polarised, light settings) to 1.7 min (507 k-points) on 16 vCPUs, summing to 4.2 min.", "The learned potential PET-OMat, finite-difference Hessian to precondition DFT's relaxation, 2 runs (8 atoms): 9 to 14 s each on 4 vCPUs (Intel Xeon).", "VASP, vdW-DF2 relaxation, 2 runs (8 atoms): 2.8 min (300 k-points, 4 steps) and 3.1 min (507 k-points, 3 steps) on 16 vCPUs.", "VASP, vdW-DF2 single point with band energies (8 atoms, 507 k-points, bands at 114 k-points): 2.0 min on 16 vCPUs (AMD EPYC).", "Together these used 3.2 vCPU-hours."]}}